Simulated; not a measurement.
{"formula": "RbCrF4", "space_group": "C2/c", "property": "effective masses", "method": {"name": "r²SCAN+U without spin–orbit coupling or phonons, as the bare bands' conductivity masses, averaged over each edge's carriers at 300 K", "program": "The DFT code and BoltzTraP2 26.3.1"}, "notes": ["A carrier's mass is the harmonic mean over directions.", "The distance to the next band is the least at one k-point, among the states within 0.1 eV of the edge.", "The moments are held in their order, which a real crystal may have lost at 300 K. Another order, even of nearly the same energy, can halve or double a heavy mass.", "Values are capped at 50 mₑ. A heavier mass is only rough, and the interpolation's noise can make it far too light.", "These masses can depend strongly on the U, and with the same U two codes differed by a quarter in one of our tests. Real carriers in such a crystal may hop as small polarons, which are left out.", "Coordinates of k are in the reciprocal axes of the conventional cell.", "The remaining notes are on the crystal's structure and ground state.", "In our tests on five chlorides and bromides, the gap in r²SCAN with a U was up to 1.5 eV too narrow. We have tested no fluoride, whose gap may be several eV too narrow.", "r²SCAN+U can choose the wrong magnetic order, or give one to a crystal that really has none."], "caution": "Some of these results are doubtful; see the notes after them.", "structure": {"cell": {"a": 13.809, "b": 5.251, "c": 5.249, "beta": 111.23}, "sites": [["Rb", "4e", 0, 0.2388, 0.25], ["Cr", "4c", 0.25, 0.25, 0], ["F", "8f", 0.105, 0.2881, 0.849], ["F", "8f", 0.2331, 0.0659, 0.2995]], "relaxed_in": "r²SCAN+U (U = 1 eV on Cr)", "starting_structure": "a calculated one from the Alexandria database"}, "values": {"electron_mass_mₑ": 1.5, "electron_masses_by_direction_mₑ": {"along b": 1.0, "along c": 1.0, "normal to the bc plane": "over 50"}, "electron_density_of_states_mass_mₑ": 3.4, "effective_density_of_conduction_states_at_300_K_per_cm3": 1.6e+20, "conduction_bottom_at": "zone-boundary point k = (1, 0, 0)", "distance_to_the_next_conduction_band_of_its_spin_eV": 0.92, "hole_mass_mₑ": "over 50", "hole_masses_by_direction_mₑ": {"normal to the bc plane": "over 50", "along b": "over 50", "along c": "over 50"}, "hole_density_of_states_mass_mₑ": "over 50", "valence_top_at": "Γ", "distance_to_the_next_valence_band_of_its_spin_eV": 0.0}, "ground_state": {"method": "r²SCAN+U", "program": "dft", "energy_above_hull_meV_per_atom": 1, "magnetic_order": "antiferromagnetic"}, "notes_on_the_results": {"notes": ["The conduction band comes within 0.02 eV of its bottom at Γ too.", "Electrons, whose edge lies at the zone-boundary point k = (1, 0, 0): 1.00 mₑ along b, 1.02 along c and 18000 normal to the bc plane, with a harmonic mean of 1.52. Their band comes within 0.02 eV of that edge at Γ, where the gap counts as direct. Their density-of-states mass, with all bands and valleys, is 3.43 mₑ. At the edge's own wavevector, the next band of its spin lies 1.09 eV higher. Among the states within 0.1 eV of the edge, that vertical distance falls to about 0.92 eV.", "Holes, whose edge lies at Γ: 85 mₑ normal to the bc plane, 200 along b and 210 along c, with a harmonic mean of 140. Their density-of-states mass, with all bands and valleys, is 53 mₑ. Two bands of one spin meet at the edge, to within 5 meV."], "on_the_method": {"known_error": "We have no test on magnets or on bands as narrow as its holes', whose masses depend strongly on the functional and the U, and whose real carriers often hop as small polarons."}}, "run_times": {"this_property": ["r²SCAN+U single point with band energies, 6 runs (12 atoms, 200 k-points, spin-polarised): from 21 s (bands at 1 k-point) to 39 s (bands at 320 k-points) on 16 vCPUs (Intel Xeon), summing to 3.0 min.", "BoltzTraP2, band interpolation and Boltzmann transport (12 atoms, 8 bands, 674 irreducible k-points): 11 s on 4 vCPUs (AMD EPYC).", "Together these used 49 vCPU-minutes."]}}